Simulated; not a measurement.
{"formula": "V3Ni4As4", "space_group": "Pm", "property": "Bader charges", "method": {"name": "r²SCAN, with Bader's analysis of the density", "program": "our DFT code", "known_error": "In our tests on over 100 crystals, our DFT code's and VASP's mean charges of an element differed by 0.01 e in the median, and by about 0.3 e at most, in perchlorates, where our DFT code's match a calculation with all the electrons."}, "notes": ["Sites are numbered by element in the order of the structure's list, and are given only where an element's atoms differ by 0.05 e or more.", "A Bader charge is not an oxidation state: in a salt it's usually smaller, and in an alloy it also counts how the atoms share the space.", "Our own script averages the atoms' charges, and gives any maximum of the density on a bond between two like atoms of a non-metal or metalloid to those atoms.", "Electrons between the atoms, as in an electride, count as an atom's unless the density has a maximum there.", "The remaining notes are on the crystal's structure and ground state.", "r²SCAN can give a metal moments that are too large, or that the real one lacks, and can choose the wrong order."], "values": {"mean_charges_e": {"V": 1.15, "Ni": -0.13, "As": -0.73}, "charges_of_unlike_sites_e": {"Ni1": -0.12, "Ni2": -0.09, "Ni3": -0.17, "Ni4": -0.15, "As1": -0.67, "As2": -0.59, "As3": -0.71, "As4": -0.94}, "mean_basin_volumes_Å3": {"V": 10.5, "Ni": 12.1, "As": 18.5}}, "structure": {"cell": {"a": 6.007, "b": 3.704, "c": 6.915, "beta": 90.89}, "sites": [["V", "1a", 0, 0, 0], ["V", "1a", 0.4902, 0, 0.1343], ["V", "1b", 0.5538, 0.5, 0.4947], ["Ni", "1a", 0.4009, 0, 0.7581], ["Ni", "1a", 0.8796, 0, 0.3747], ["Ni", "1b", 0.1792, 0.5, 0.252], ["Ni", "1b", 0.6608, 0.5, 0.8742], ["As", "1a", 0.2596, 0, 0.4463], ["As", "1a", 0.791, 0, 0.6941], ["As", "1b", 0.2678, 0.5, 0.921], ["As", "1b", 0.7862, 0.5, 0.1895]], "relaxed_in": "r²SCAN", "starting_structure": "a calculated one from the Open Quantum Materials Database"}, "ground_state": {"method": "r²SCAN", "program": "our DFT code", "energy_above_hull_meV_per_atom": 0, "magnetic_order": "ferrimagnetic"}, "run_times": {"this_property": ["Our DFT code, r²SCAN single point with Bader charges (11 atoms, 588 k-points, spin-polarised): 2.1 min on 16 vCPUs (AMD EPYC)."]}}